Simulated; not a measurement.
{"formula": "Pt2B", "space_group": "Fm-3m", "property": "Bader charges", "method": {"name": "r²SCAN, with Bader's analysis of the density", "program": "our DFT code", "known_error": "In our tests on over 100 crystals, our DFT code's and VASP's mean charges of an element differed by 0.01 e in the median, and by about 0.3 e at most, in perchlorates, where our DFT code's match a calculation with all the electrons."}, "notes": ["A Bader charge is not an oxidation state: in a salt it's usually smaller, and in an alloy it also counts how the atoms share the space.", "Our own script averages the atoms' charges, and gives any maximum of the density on a bond between two like atoms of a non-metal or metalloid to those atoms.", "Electrons between the atoms, as in an electride, count as an atom's unless the density has a maximum there.", "The values leave out spin–orbit coupling."], "caution": "The crystal's structure or ground state is in some doubt; see the notes after the results.", "structure": {"cell": {"a": 5.373}, "sites": [["Pt", "8c", 0.25, 0.25, 0.25], ["B", "4a", 0, 0, 0]], "relaxed_in": "r²SCAN", "starting_structure": "a calculated one from the Open Quantum Materials Database"}, "values": {"mean_charges_e": {"Pt": -0.21, "B": 0.41}, "mean_basin_volumes_Å3": {"Pt": 16.3, "B": 6.2}}, "ground_state": {"method": "r²SCAN", "program": "our DFT code", "energy_above_hull_meV_per_atom": 55, "magnetic_order": "none"}, "notes_on_the_results": {"notes": ["The remaining notes are on the crystal's structure and ground state.", "The crystal lies 55 meV per atom above another structure of this formula, one built by analogy with a form of Pd₂B, in space group Pnnm."]}, "run_times": {"this_property": ["Our DFT code, r²SCAN single point with Bader charges (3 atoms, 5,488 k-points): 7 s on 4 vCPUs (AMD EPYC)."]}}